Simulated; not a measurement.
{"film": "Rh", "face": "Rh(211)", "precursor": "[RhCl(CO)2]2", "co_reactants": ["Si2H6"], "about": "A calculated cycle of thermal atomic layer deposition (ALD), in growth on one face of the film itself, so it says nothing of nucleation on another material. Its values are calculated, and use a measurement only where they say so. The precursor and the process may never have been tried, and volatility wasn't calculated. * marks an adsorbed species, (g) a gas and (s) a solid. Formulas show which atoms are joined, and no multiple bonds.", "caveat": "In rev-vdW-DF2's tests of this slab with Cl, CO and an adatom, a finer k-mesh than the energies' moved an energy of adsorption by up to 0.02 eV (1.3%), a wider cell (where the site was the same) by 0.006 eV (0.4%), and more held layers by 0.03 eV (1.7%), where the percentages are of those energies' mean size. The clean slab has no moment in rev-vdW-DF2, but r²SCAN+rVV10 has a magnetic state that is 2 meV an atom lower, which isn't used.", "series": ["Thermal ALD on Rh(211) with Si2H6, in which the metal's precursor changes", "Thermal ALD on Rh(211) from [RhCl(CO)2]2, in which the co-reactant changes", "Thermal ALD from [RhCl(CO)2]2 and Si2H6, in which the film or its face changes"], "conditions": "[RhCl(CO)2]2 at 10 Pa for 2 s, then Si2H6 at 100 Pa for 10 s, each followed by 5 s in vacuum. Single RhCl(CO)2 units are in equilibrium with larger molecules, which are taken to land as such units with no barrier.", "method": {"slab": "The slab was cut from the crystal at rev-vdW-DF2's lattice (a = 3.811 Å), and is 8.4 Å thick, with its lowest 50% of atoms held. It has (111) terraces three atoms wide, between (100) steps.", "dft": "Plane-wave PAW DFT in our DFT code. Each adsorbed fragment and each step was calculated alone on a slab about 11 to 14 Å wide. Learned potentials proposed poses and paths, and rev-vdW-DF2 gave the structures and the adsorbates' harmonic vibrations. r²SCAN+rVV10, optB88-vdW and RPBE are single points on those. optB88-vdW is close kin to rev-vdW-DF2, so their agreement shows little. RPBE has no dispersion, and can leave a molecule unbound on those structures, which acts as a false barrier to its landing, so its kinetics means little for bulky precursors.", "network": "The steps were listed by rule: the loss of each ligand, the scissions of small fragments, chosen transfers of H and of ligands, and the ways to volatile products. A step outside that list may be faster. A metal complex or silane that any of our cycles doses is taken only in the pose in which it lands, even where a step makes it on the face. Some have a form that is lower by 0.2 to about 2 eV, so such a step can be far too slow. No step here joins C* to C2*, which can matter. ", "rates": "Harmonic transition-state theory, on the adsorbates' own modes less a saddle's lowest, with those under 50 cm⁻¹ raised to that, and ideal gases with their full entropy. There's no tunnelling, and equivalent paths count once. Diffusion and a molecule's landing in its adsorbed state are assumed to have no barrier. An atom joins or leaves a solid, with no barrier, as a bare adatom. On a flat face a lone one usually lies well above the solid, so the last ligand may leave more easily at a real step or island. A metal atom can also do so with one of the face's O, as at a kink, and in a further run with one halogen. Either can give etching, which may or may not be real. Where DFT's layers of a compound film's own elements, or of Al or Zn, gather into islands, atoms also pass straight between those and the solids, which can speed etching as well as growth, though a step's values are a lone adatom's. Other atoms first have to leave theirs.", "simulation": "Our own mean-field rate equations, with 15 sites a nm² and nothing fitted to measurements, ran from the clean face for up to 100 cycles. Residues can go on building up for thousands, so even a growth that isn't marked as still changing may later fall, or stop. By-products never return, one with a metal, Si or B but no C or H leaves no faster than its vapour pressure in that functional allows (where it isn't also a reactant, and the calculated solids and 100 Pa of O2 can make it up; RPBE's is often many powers of ten above the others', and can give false etching), and the face keeps its structure. In a cycle, residues stay on top and block the face, and a solid that their chemical potentials favour is only noted. The precursor was also run by itself, on the steps that all its cycles on this face share, and once more with its metal's carbides, nitrides, oxides and phosphides free to grow and one atomic layer of the film within reach. Any carbon of its own can also become graphite, with no barrier, in a third such run, and in no other. In those three its own O, and its N except on a nitride, are crowded as its other fragments are. No other solid has a surface of its own, so the model can miss the growth of an oxide that ends a real window. The cycles ended sooner only where they repeated exactly, or were very slow to integrate. Any others are marked as still changing if their deposit varied by over 5% plus 0.005 atoms a nm² in the last 30, unless they swing. A swing's mean can depend on the time steps. Si or B that nothing takes up stays adsorbed, so its dose limits itself by assumption. Bare foreign adatoms that are under 1e-20 a site name no solid, unless the face also holds islands of them, or bare carbon chains. A gas whose solids weren't calculated is assumed to have another halide's vapour pressure: RhCl3 takes RhI3's. In rev-vdW-DF2 at 300 °C, 37 pairs of one metal's like chlorides, bromides and iodides, of which at least one was under 100 Pa, differed by a mean 0.8 powers of ten (6% of the free energy of vaporisation), and Mo's and Rh's fluorides by up to 4.", "crowding": "A fragment's binding weakens as in DFT's layers of it, or of one with the same two or more atoms other than H, and steeply beyond the densest, which a small cell can make too sharp for a large ligand. Any other, and NH3, is raised by the layer's spreading pressure times its van der Waals footprint, and if it's volatile by at most its binding. Any attraction in DFT's layers is left out, unless single atoms gather into islands. A gas with a calculated vapour pressure counts as volatile above 1e-4 Pa, a sharp switch that can itself start or stop the growth. Only this cycle's own layers lend their curves, so another cycle on this face may crowd the same fragment differently. A molecule that may lie on top of the layer takes almost no room, so one that evaporates slowly can pile up past a layer. A metal complex's saddle is raised as its reactants are, and any other by the mean of its two sides. There are no hydrogen bonds between unlike species, so NH3 and H2O are hindered too much. In 5678 of our rev-vdW-DF2 calculations of a fragment or a saddle in a layer of another, made after this rule was chosen, the mean rise was 0.52 eV, and 0.80 eV by this rule, whose mean error was 0.50 eV (77% of the rises' mean size). 40% of those layers were of O, CO, Cl or F, and 75% on pure metals. A full layer can jam, since a step's products need their whole size in it, which can give a false lack of growth. Growth can be very sensitive to those sizes: making one residue 7% smaller cut one cycle's a hundredfold, and giving fragments that differ only in H their own sizes, in place of one, moved some onsets by over 200 K, in several functionals alike. The model also assumes that H crowds only H, that bare metal atoms crowd only each other, that a co-reactant's own O, N, halogen, Si, B, Al or Zn species crowd only each other (but for O beside a halide or oxide precursor), and that all the rest crowd each other. In DFT's layers those groups do crowd each other. The assumption stands in for a real layer's defects and for reactions on top of it, so the groups' amounts can add up to more than a real face holds. One further run has a single group."}, "checks_against_measurements": ["This model missed our pass mark against published processes (70% of each outcome right, and temperatures within 50 K, better than guessing their median and 75% in order). So did an earlier version, whose cases guided its changes. It ran at its own doses, on flat faces, and is fitted to no case, but wasn't built blind to any. Growth counted, self-limited or not, at any temperature that the paper tried, unless one foreign solid stayed favoured. The figures are rev-vdW-DF2's. Its new cases are too few for a pass. Of 6 processes that grew the metal, it grew it in 3, but all of those are just old cases with one more dose. In 6 that grew an oxide or a nitride, it grew no metal, but nothing else either. For 7 precursors, its temperatures of decomposition were a mean 219 K from the published ones (42% of the absolute temperature; +162 K with its sign), or 120 K (23%; +40 K) if their carbon can become graphite, against 85 K for guessing their median. Many of the published ones are only upper bounds, and one is disputed. On the old cases, which are no test of the changes, it grew the metal in 19 of the 24 that did (RPBE in 4, and rev-vdW-DF2 in 2 if every adsorbate crowds every other), and wrongly in 3 of the 11 that didn't. It was off by 78 K (16%; +58 K) in 18 lowest reported temperatures of growth, against 47 K for guessing, and by 267 K (50%; +255 K) in 8 of decomposition, or 126 K (24%; +37 K) with graphite, against 86 K. Temperatures outside 50 to 650 °C count as those ends, and without graphite 9 of the 15 precursors didn't decompose below 650 °C. Most of the processes that grew the metal burn the ligands of Ru, Rh or Ir, and none confirms the model's growth from a chloride, or of a silicide or an aluminide.", "Against the tabulated enthalpies of 26 whole reactions of 12 precursors (halides, carbonyls and RuO₄), for each molecule of precursor, the mean absolute error was 1.57 eV (47% of the mean size) in rev-vdW-DF2, 1.59 (47%) in r²SCAN+rVV10, 1.94 (57%) in optB88-vdW and 1.76 (52%) in RPBE. Every one was too far uphill in every method, so the methods' spread doesn't show this error. VASP repeated three of them in all but RPBE, and was a further 0.05 to 0.36 eV uphill (2% to 13% of the error). In rev-vdW-DF2, 93 differences between them of over 0.3 eV (5.1 on average) were 15% off, and 95% had the right sign. So rev-vdW-DF2 missed our pass mark (0.5 eV and 15%). For 3 that burn two precursors' ligands, the mean absolute error was 5.53 eV (8.9% of the mean size) in rev-vdW-DF2, 4.46 (7.1%) in r²SCAN+rVV10, 5.67 (9.1%) in optB88-vdW and 4.88 (7.8%) in RPBE. So rev-vdW-DF2 missed our pass mark (the same).", "Against 15 barriers of small molecules on Ru, Rh, Ir and NiAl, derived from measurements (three are those of functionals that match molecular beams, one of them RPBE), the mean absolute error was 0.41 eV (46% of the mean size) in rev-vdW-DF2, 0.50 (55%) in r²SCAN+rVV10, 0.35 (39%) in optB88-vdW and 0.16 (18%) in RPBE. On average rev-vdW-DF2 put the 7 from the gas 0.56 eV (77%) too low, the 5 splittings on the surface 0.29 eV (31%) too low and the 3 recombinations 0.28 eV (22%) too high. In rev-vdW-DF2, 29 differences between them of over 0.2 eV (0.87 on average) were 58% off, and 86% had the right sign. So rev-vdW-DF2 missed our pass mark (0.2 eV and 25%, with differences under 50% off and 85% right in sign). RPBE met it. Trends between faces are barely tested. No measured case had a halogen, a precursor or a large ligand, or was on Mo or a silicide.", "Against 9 binding energies of H, O and small molecules on Ru, Rh and Ir, derived from measurements, the mean absolute error was 0.33 eV (29% of the mean size) in rev-vdW-DF2, 0.49 (43%) in r²SCAN+rVV10, 0.33 (29%) in optB88-vdW and 0.29 (25%) in RPBE. In rev-vdW-DF2, all of them were too strong. RPBE's error is mostly that of NH₃ and two alkanes, which it binds too weakly or not at all. In rev-vdW-DF2, 7 differences between them of over 0.2 eV (0.61 on average) were 25% off, and 100% had the right sign. So rev-vdW-DF2 missed our pass mark (0.2 eV and 25%, with differences under 50% off and 85% right in sign). Trends between faces are barely tested. No measured case had a halogen, a precursor or a large ligand, or was on Mo or a compound."], "this_network": {"fragments": 61, "steps": {"with a saddle": 79, "with no saddle on their lowest proposed path": 6, "with an estimated top": 2, "dropped, since a fragment of theirs falls apart by itself": 10}, "layers": 15}, "how_steps_are_given": "Each functional's list is the reaction energy and the barrier (electronic, in eV), and log10 of the rate constant per second at 200, 300 and 400 °C. All are for the bare face, and count from reactants that lie apart, so crowding changes them. A rate is the constant times each reactant's coverage, and a landing's is for one site at its dose's pressure. The bonds and the prefactor are rev-vdW-DF2's, and the prefactor goes with the electronic barrier at 300 °C. The lists of fastest steps rank only scissions, chosen transfers and desorption, and not additions or most other reverse steps, which may be faster.", "cycle": {"simulation": "rev-vdW-DF2's at 75 °C", "outcome": "self-limited growth, with solid RhSi favoured", "its mean cycle's balance for each Rh atom, to two figures, without traces but with side reactions, which an endless supply of gas can make huge": "0.5 [RhCl(CO)2]2(g) + 0.12 Si2H6(g) → Rh(s) + 0.2 SiCl2(g) + 2 CO(g) + 0.086 H2(g) + 0.5 HCl(g)", "doubt": "For its gases to leave at 75 °C, the model's crowding has to weaken their binding: HCl's by at least 1.0 eV and SiCl2's by at least 2.5 eV. On a real face they may stay, or react in another way.", "route": "One closed route along that cycle's net flows, for one unit of Rh. Others run beside it, so its net reaction needn't be the balance.", "net": {"reaction": "1/2 [RhCl(CO)2]2(g) + 1/10 Si2H6(g) → Rh(s) + 1/5 SiCl2(g) + 2 CO(g) + 3/5 HCl(g)", "electronic energy, and free energy at 200, 300 and 400 °C with each gas at 1 bar, in eV": {"rev-vdW-DF2": [1.61, 0.01, -0.29, -0.59], "r²SCAN+rVV10": [1.82, 0.22, -0.08, -0.38], "optB88-vdW": [1.63, 0.03, -0.28, -0.57], "RPBE": [1.68, 0.08, -0.23, -0.52]}, "agreement": "The functionals agree on the sign at 300 °C, where they differ by up to 0.21 eV, or 95% of its mean size.", "by_other_methods": {"about": "Enthalpy at 298 K, partly from measurement. The gases and the solid's free atoms are in each method, in Gaussians, with rev-vdW-DF2's vibrations. The atoms condense by their elements' measured enthalpies of sublimation (CRC Handbook, 2000), and a compound forms from its elements in rev-vdW-DF2. It has no spin–orbit coupling, whose lowering of a heavy atom would put deposition further downhill. No rate or simulation uses it. Against the tabulated enthalpies of 12 reductions of gaseous halides and oxides by H₂, the mean absolute error was 0.46 eV (20% of the mean size) in ωB97M-V, 0.55 (23%) in ωB97M(2) and 0.35 (15%) in CCSD(T). So ωB97M-V missed our pass mark (0.5 eV and 15%). On the 26 reactions by which the slabs' methods were checked, the mean absolute error was 0.72 eV (21% of the mean size) in ωB97M-V, 0.85 (25%) in ωB97M(2) and 0.32 (9.4%) in CCSD(T). On the 3 that burn ligands, the mean absolute error was 1.68 eV (2.7% of the mean size) in ωB97M-V, 1.68 (2.7%) in ωB97M(2) and 0.32 (2.1%) in CCSD(T) (on the 1 that gave a value). No scored case had Rh or Ir.", "enthalpy_at_25_°C_eV": {"ωB97M-V": 0.51, "ωB97M(2)": 1.12}}}, "doses": [{"dose": "[RhCl(CO)2]2", "sum": "1/2 [RhCl(CO)2]2(g) + 1/5 Si* + 3/5 H* → Rh(s) + 1/5 SiCl2(g) + 2 CO(g) + 3/5 HCl(g)", "steps": [{"step": "[RhCl(CO)2]2(g) → 2 RhCl(CO)2*", "times": "1/2", "rev-vdW-DF2": [-6.38, 0.0, 3.6, 3.6, 3.5], "r²SCAN+rVV10": [-7.22, 0.0, 3.6, 3.6, 3.5], "optB88-vdW": [-6.15, 0.0, 3.6, 3.6, 3.5], "RPBE": [-3.46, 0.0, 3.6, 3.5, 2.6]}, {"step": "RhCl(CO)2* → RhCl(CO)* + CO*", "rev-vdW-DF2": [-0.51, 0.04, 12.2, 12.3, 12.3], "r²SCAN+rVV10": [-0.55, 0.05, 12.1, 12.2, 12.3], "optB88-vdW": [-0.5, 0.01, 12.5, 12.5, 12.6], "RPBE": [-0.61, 0.01, 12.5, 12.5, 12.5], "bonds_at_the_saddle": "Rh–C 2.33 Å", "log10_prefactor": 12.7}, {"step": "RhCl(CO)* → RhCl* + CO*", "rev-vdW-DF2": [-0.15, 0.28, 10.1, 10.6, 11.0], "r²SCAN+rVV10": [-0.14, 0.3, 9.9, 10.4, 10.8], "optB88-vdW": [-0.16, 0.22, 10.7, 11.1, 11.4], "RPBE": [-0.23, 0.23, 10.6, 11.1, 11.4], "bonds_at_the_saddle": "Rh–C 2.57 Å", "log10_prefactor": 13.1}, {"step": "RhCl* → Rh* + Cl*", "rev-vdW-DF2": [-0.03, 0.23, 10.4, 10.8, 11.1], "r²SCAN+rVV10": [0.0, 0.24, 10.3, 10.7, 11.0], "optB88-vdW": [-0.06, 0.19, 10.8, 11.1, 11.4], "RPBE": [-0.1, 0.2, 10.7, 11.1, 11.3], "bonds_at_the_saddle": "Rh–Cl 2.63 Å", "log10_prefactor": 12.8}, {"step": "CO* → CO(g)", "times": "2", "rev-vdW-DF2": [2.17, 2.17, -6.7, -2.8, -0.1], "r²SCAN+rVV10": [2.37, 2.37, -8.8, -4.5, -1.6], "optB88-vdW": [2.11, 2.11, -6.1, -2.3, 0.3], "RPBE": [1.76, 1.76, -2.3, 0.9, 3.0], "log10_prefactor": 16.3}, {"step": "Cl* + Si* → SiCl*", "times": "1/5", "rev-vdW-DF2": [0.41, 0.9, 3.2, 4.8, 6.0], "r²SCAN+rVV10": [0.42, 0.94, 2.7, 4.5, 5.7], "optB88-vdW": [0.4, 0.9, 3.1, 4.8, 6.0], "RPBE": [0.28, 0.96, 2.5, 4.3, 5.6], "bonds_at_the_saddle": "Si–Cl 2.81 Å", "log10_prefactor": 12.7}, {"step": "SiCl* + Cl* → SiCl2*", "times": "1/5", "rev-vdW-DF2": [1.2, 1.22, -0.5, 1.8, 3.4], "r²SCAN+rVV10": [1.34, 1.37, -2.0, 0.5, 2.3], "optB88-vdW": [1.19, 1.21, -0.4, 1.9, 3.4], "RPBE": [1.29, 1.31, -1.4, 1.0, 2.7], "bonds_at_the_saddle": "Si–Cl 2.52 Å", "log10_prefactor": 12.5}, {"step": "SiCl2* → SiCl2(g)", "times": "1/5", "rev-vdW-DF2": [3.87, 3.87, -23.3, -16.4, -11.5], "r²SCAN+rVV10": [4.5, 4.5, -30.2, -22.0, -16.3], "optB88-vdW": [3.71, 3.71, -21.7, -15.0, -10.3], "RPBE": [2.81, 2.81, -12.1, -7.1, -3.6], "log10_prefactor": 17.6}, {"step": "Cl* + H* → HCl(g)", "times": "3/5", "note": "No minimum was found for HCl*, whose pieces stand for it.", "rev-vdW-DF2": [2.16, 2.16, -7.6, -3.6, -0.9], "r²SCAN+rVV10": [2.46, 2.46, -10.7, -6.2, -3.0], "optB88-vdW": [2.15, 2.15, -7.5, -3.5, -0.8], "RPBE": [1.63, 1.63, -1.9, 1.1, 3.1], "log10_prefactor": 15.4}, {"step": "Rh* → Rh(s)", "reaction_energy_eV": {"rev-vdW-DF2": -0.4, "r²SCAN+rVV10": -0.39, "optB88-vdW": -0.38, "RPBE": -0.34}}]}, {"dose": "Si2H6", "sum": "1/10 Si2H6(g) → 1/5 Si* + 3/5 H*", "steps": [{"step": "Si2H6(g) → 2 SiH* + 4 H*", "times": "1/10", "note": "No minimum was found for Si2H6*, whose pieces stand for it.", "rev-vdW-DF2": [-7.68, 0.0, 5.0, 5.0, 4.9], "r²SCAN+rVV10": [-8.7, 0.0, 5.0, 5.0, 4.9], "optB88-vdW": [-7.18, 0.0, 5.0, 5.0, 4.9], "RPBE": [-6.19, 0.0, 5.0, 5.0, 4.9]}, {"step": "SiH* → Si* + H*", "times": "1/5", "rev-vdW-DF2": [-0.36, 0.01, 13.0, 13.1, 13.1], "r²SCAN+rVV10": [-0.36, 0.01, 13.0, 13.1, 13.1], "optB88-vdW": [-0.33, 0.04, 13.0, 13.1, 13.1], "RPBE": [-0.31, 0.03, 13.0, 13.1, 13.1], "bonds_at_the_saddle": "Si–H 2.02 Å", "log10_prefactor": 13.2}]}]}, "competing_reactions": {"fastest_steps_of_each_reactant_and_ligand": {"RhCl(CO)2*": [{"step": "RhCl(CO)2* → Rh(CO)2* + Cl*", "note": "Its lowest proposed path had no saddle. Any further barrier is the height of a pose on that path over the lowest one.", "rev-vdW-DF2": [-0.54, 0.0, 13.0, 13.1, 13.1], "r²SCAN+rVV10": [-0.56, 0.0, 13.0, 13.1, 13.1], "optB88-vdW": [-0.53, 0.0, 13.0, 13.1, 13.1], "RPBE": [-0.71, 0.0, 13.0, 13.1, 13.1], "log10_prefactor": 13.1}, {"step": "RhCl(CO)2* → RhCl(CO)* + CO*", "values": "as above"}, {"step": "RhCl(CO)2* + Si* → Rh(CO)2* + SiCl*", "rev-vdW-DF2": [-0.12, -4.0, -1.1, 0.9], "r²SCAN+rVV10": [-0.14, 1.75, -6.2, -2.9, -0.6], "optB88-vdW": [-0.13, 1.45, -3.0, -0.3, 1.6], "RPBE": [-0.43, 1.43, -2.7, -0.1, 1.8], "bonds_at_the_saddle": "Rh–Cl 3.01 Å, Cl–Si 2.43 Å", "log10_prefactor": 12.5}, {"step": "RhCl(CO)2* → RhCl(CO)2(g)", "rev-vdW-DF2": [4.38, 4.38, -28.6, -20.6, -15.0], "r²SCAN+rVV10": [4.92, 4.92, -34.4, -25.4, -19.1], "optB88-vdW": [4.29, 4.29, -27.6, -19.8, -14.3], "RPBE": [2.63, 2.63, -10.0, -5.2, -1.9], "log10_prefactor": 17.9}], "CO*": [{"step": "CO* → C* + O*", "rev-vdW-DF2": [0.45, 1.7, -5.8, -2.8, -0.6], "r²SCAN+rVV10": [0.34, 1.67, -5.5, -2.5, -0.4], "optB88-vdW": [0.59, 1.78, -6.7, -3.5, -1.2], "RPBE": [0.75, 2.07, -9.8, -6.0, -3.4], "bonds_at_the_saddle": "C–O 2.04 Å", "log10_prefactor": 12.2}, {"step": "CO* → CO(g)", "values": "as above"}]}, "the_precursor_alone": {"about": "One dose and purge of the precursor on the clean face at 400 °C, in rev-vdW-DF2's simulation.", "gases_given_off_less_taken_up_per_nm2": {"CO(g)": 6400, "RhCl(CO)2(g)": -2700, "Cl2(g)": 1600, "[RhCl(CO)2]2(g)": -230, "Cl(g)": 0.023}, "left_on_each_nm2": {"Cl*": 2.2, "RhCl3*": 2.0}, "doubt": "For its gases to leave at 400 °C, the model's crowding has to weaken their binding: Cl2's by at least 2.7 eV. On a real face they may stay, or react in another way.", "one_of_its_routes": "RhCl(CO)2(g) → Rh(s) + 1/2 Cl2(g) + 2 CO(g)", "steps": [{"step": "RhCl(CO)2(g) → RhCl(CO)2*", "rev-vdW-DF2": [-4.38, 0.0, -1.6, 0.5, 2.0], "r²SCAN+rVV10": [-4.92, 0.0, -2.8, -0.5, 1.1], "optB88-vdW": [-4.29, 0.0, -1.8, 0.4, 1.8], "RPBE": [-2.63, 0.0, 1.5, 3.0, 3.6]}, {"step": "RhCl(CO)2* → RhCl(CO)* + CO*", "values": "as above"}, {"step": "RhCl(CO)* → RhCl* + CO*", "values": "as above"}, {"step": "RhCl* → Rh* + Cl*", "values": "as above"}, {"step": "CO* → CO(g)", "times": "2", "values": "as above"}, {"step": "2 Cl* → Cl2(g)", "times": "1/2", "note": "No minimum was found for Cl2*, whose pieces stand for it.", "rev-vdW-DF2": [4.93, 4.93, -36.4, -27.4, -21.1], "r²SCAN+rVV10": [5.48, 5.48, -42.3, -32.2, -25.2], "optB88-vdW": [4.94, 4.94, -36.5, -27.5, -21.2], "RPBE": [4.22, 4.22, -28.8, -21.1, -15.8], "log10_prefactor": 15.9}, {"step": "Rh* → Rh(s)", "values": "as above"}]}, "by_thermodynamics": {"about": "Each reactant's most favourable overall reaction by itself or with the film, whatever its rate, among the calculated solids and this network's gases, by rev-vdW-DF2's free energy at 300 °C.", "[RhCl(CO)2]2": {"reaction": "[RhCl(CO)2]2(g) → 2 Rh(s) + 2 C(s) + 2 CO2(g) + Cl2(g)", "electronic energy, and free energy at 200, 300 and 400 °C with each gas at 1 bar, in eV": {"rev-vdW-DF2": [-0.03, -0.9, -1.07, -1.24], "r²SCAN+rVV10": [0.23, -0.64, -0.81, -0.98], "optB88-vdW": [0.19, -0.68, -0.85, -1.02], "RPBE": [0.94, 0.07, -0.1, -0.27]}, "agreement": "The functionals agree on the sign at 300 °C, where they differ by up to 0.97 eV, or 137% of its mean size."}, "Si2H6": {"reaction": "4 Rh(s) + Si2H6(g) → 2 Rh2Si(s) + 3 H2(g)", "electronic energy, and free energy at 200, 300 and 400 °C with each gas at 1 bar, in eV": {"rev-vdW-DF2": [-4.72, -5.75, -5.93, -6.13], "r²SCAN+rVV10": [-5.0, -6.02, -6.21, -6.4], "optB88-vdW": [-4.33, -5.35, -5.54, -5.74], "RPBE": [-4.35, -5.38, -5.56, -5.76]}, "agreement": "The functionals agree on the sign at 300 °C, where they differ by up to 0.67 eV, or 12% of its mean size."}}, "decomposition_in_the_gas": {"method": "Single points in Gaussian bases in our DFT code, on PBE0-D3(BJ) structures, for the single steps that a search with the learned potential OrbMol-v2 found likeliest. Saddles have transition-state theory's rates, and bonds that break without one a ceiling, from rejoining at every collision. The rates are for 10 Pa of the vapour in 100 Pa of N2, and are forward ones alone, so less is lost where the products rejoin. Surfaces, chains and routes of several steps aren't counted, and can be far faster. Against 5 measured rates of silanes' and aluminium alkyls' eliminations at high pressure, the rates were off by a mean factor of 18.1 in ωB97M-V, 19.8 in PBE0-D3(BJ) and 86.0 in r²SCAN-D4. As free-energy barriers, in ωB97M-V, 8 differences between them of over 0.2 eV (0.68 on average) were 29% off, and 100% had the right sign. So ωB97M-V missed our pass mark (tenfold, with differences under 50% off and 85% right in sign). No transition metal's rate was checked, nor the slowing at low pressure. These rates aren't in the simulation.", "[RhCl(CO)2]2": {"fastest_at_400_°C": "Rh2Cl2(CO)4 → Rh2Cl2(CO)3 + CO", "log10 of a ceiling on the calculated channels' forward rate per second at 200, 300 and 400 °C": {"ωB97M-V": [-3.2, 0.6, 3.3], "PBE0-D3(BJ)": [-6.4, -2.0, 1.1], "r²SCAN-D4": [-8.6, -3.8, -0.5], "ωB97M(2)": [-6.1, -1.8, 1.2]}, "notes_on_the_results": {"doubts": ["The splitting of Rh2Cl2(CO)4 isn't counted as decomposition. In ωB97M-V, under 0.1% of the formula units in 10 Pa are single RhCl(CO)2 at 100 °C, and 0.156% at 400 °C. The total lacks their reactions with each other, and the oligomers' own channels, but for a neutral ligand's loss."]}}, "Si2H6": {"fastest_at_400_°C": "Si2H6 → SiH4 + SiH2", "doubts": ["Some of these results are doubtful; see the notes after them."], "log10 of the calculated channels' forward rate per second at 200, 300 and 400 °C": {"ωB97M-V": [-7.6, -3.8, -1.2], "PBE0-D3(BJ)": [-9.8, -5.4, -2.5], "r²SCAN-D4": [-9.9, -5.5, -2.6], "ωB97M(2)": [-8.0, -4.1, -1.5], "CCSD(T)": [-8.0, -4.1, -1.5]}, "notes_on_the_results": {"doubts": ["This molecule is one of the check's. At 327 °C and high pressure, ωB97M-V's rate for single molecules is 25 times too fast."]}}}}, "simulated_growth": {"about": "Simulated every 25 °C. Growth is the metal's atoms a nm² in the last cycle, and counts from 0.15. It's unlimited, as in chemical vapour deposition, if it's over 30 or if a dose of the precursor by itself still deposits over a quarter as much after 200 to 1,900 s of it, on the shared steps, which lack any traps or routes that this cycle's add. That deposit may then still be changing, by tenfold or more. What one reactant deposits otherwise is named at about that share, and etching is a net loss of the metal. Such rates assume an endless supply of gas. Self-limited growth needn't be saturated, since the cycle may clear the residues that stop a reactant by itself. A window is where growth is self-limited, the metal's share of the deposit is within 9 at.% of the film's, the precursor doesn't go on depositing with its residues, and no foreign solid is named. One is named only if it's favoured at the end of every dose (in unlimited growth, of the precursor's), among the elements and the incomplete set of compounds, nearly all binary, that were calculated. The face also has to hold over one atom a nm² of each of its foreign elements, even if only in whole ligands, so a solid may be favoured within a window too. Of several, the one that gains most for each of its atoms is named, though another may be more stable. Where the cycles swing, and no solid passes that test in all of them, one that passes it in over half of them is named. All four functionals put every checked deposition from a halide, a carbonyl or RuO4 too far uphill, by about half of its enthalpy's mean size, so a lack of growth, or etching, may be false even where they agree.", "doubt": "In the model all sites are alike, and each fragment and top has the best place that was found, so on this face every site can act as the step's edge, and the terraces have no paths of their own. The precursor's carbon has no sink in the model's main runs, so any that stays shuts the face, and limits the growth by assumption. A lack of deposition by the precursor alone, or a window's upper end, is therefore no sign that it's stable. In the other limit, if its carbon can also become graphite with no barrier, which may be too easy, the precursor alone first goes on depositing at 175 °C in rev-vdW-DF2. Only bare C atoms and chains become graphite, so any other fragments can jam the face, and delay that by over 100 K. RhCl3 (which is assumed to be as volatile as RhI3) leaves as fast as its vapour pressure in the model allows at 475 to 575 °C in rev-vdW-DF2; 550 to 650 °C in r²SCAN+rVV10; 525 to 650 °C in optB88-vdW. That rate is an upper bound, and the pressure can be several powers of ten off, so any etching, onset or end of growth there is unsure. At 100 to 200 °C in rev-vdW-DF2; 150 to 250 °C in r²SCAN+rVV10; 100 to 200 °C in optB88-vdW; 100 to 150 °C in RPBE growth counts as unlimited only because it's over 30 atoms a nm². It may be saturated, since one layer of Si or B can reduce about 70. At 50 °C in rev-vdW-DF2; 100 °C in r²SCAN+rVV10 the cycles don't settle, but swing, and their mean is given. Such swings need the model's uniform layer, and may not be real. Near or below the simulated amounts of Si*, DFT's layers rebuild the face or react, so their saturation is unsure, and a real face may go on reacting.", "rev-vdW-DF2": {"°C": [100, 150, 200, 250, 300, 350, 400], "Rh in a cycle": [43, 44, 65, 75, 170, 740, 3200], "Rh from the precursor alone, with no sink for its carbon": [0, 0.032, 0.72, 11, 100, 670, 3200], "Rh from the precursor alone, if its residues can form solids, and its carbon graphite, with no barrier": [0, 0.032, 0.72, 11, 100, 670, 3200], "where_the_layer_swings_from_cycle_to_cycle_so_that_the_last_ones'_mean_is_given": "50 to 75 °C", "C left in broken ligands by its first dose": [0, 0, 0, 0, 0, 0, 0]}, "r²SCAN+rVV10": {"outcomes": {"50 °C": "no growth of Rh, with solid Rh3Si4 favoured", "75 °C": "no growth of Rh, with solid RhSi favoured", "100 to 125 °C": "self-limited growth, with solid RhSi favoured", "150 °C": "unlimited growth, with solid RhSi favoured", "175 to 225 °C": "unlimited growth, with solid Rh2Si favoured", "250 to 650 °C": "unlimited growth"}, "°C": [100, 150, 200, 250, 300, 350, 400], "Rh in a cycle": [1.5, 44, 44, 65, 72, 130, 420], "Rh from the precursor alone, with no sink for its carbon": [0, 0, 0.034, 0.53, 7.0, 62, 360], "Rh from the precursor alone, if its residues can form solids, and its carbon graphite, with no barrier": [0, 0, 0.034, 0.53, 7.0, 62, 360], "earlier_cycles_that_did_grow_where_the_last_doesn't,_if_ten_or_more": {"75 °C": 23}, "where_the_layer_swings_from_cycle_to_cycle_so_that_the_last_ones'_mean_is_given": "100 °C", "C left in broken ligands by its first dose": [0, 0, 0, 0, 0, 0, 0], "at_75_°C_where_the_cycles_give_no_growth": {"left_on_each_nm2": {"Si*": 24, "RhCl3*": 2.7, "Cl*": 0.23, "CO*": 0.09}, "most_limiting_step": "RhCl* → Rh* + Cl*, in the dose and purge of Si2H6. Its barrier on the bare face is 0.24 eV. Made ten times faster both ways, it raises the growth a few cycles later from 0.12 to 0.22, the most of 8 tried that pile up no residue. Over the last 20 of 200 more cycles the mean growth is 0.23 with that haste, and 0.12 without. It makes a bare adatom, which real growth may not need."}}, "optB88-vdW": {"outcomes": {"50 to 75 °C": "self-limited growth, with solid RhSi favoured", "100 to 150 °C": "unlimited growth, with solid Rh2Si favoured", "175 to 650 °C": "unlimited growth"}, "°C": [100, 150, 200, 250, 300, 350, 400], "Rh in a cycle": [42, 52, 65, 72, 130, 500, 2100], "Rh from the precursor alone, with no sink for its carbon": [0, 0.018, 0.44, 7.4, 70, 440, 2100], "Rh from the precursor alone, if its residues can form solids, and its carbon graphite, with no barrier": [0, 0.018, 0.44, 7.4, 70, 440, 2100], "where_the_layer_swings_from_cycle_to_cycle_so_that_the_last_ones'_mean_is_given": "50 °C", "C left in broken ligands by its first dose": [0, 0, 0, 0, 0, 0, 0]}, "RPBE": {"outcomes": {"50 °C": "no growth of Rh, with solid RhSi favoured", "75 °C": "self-limited growth, with solid RhSi favoured", "100 °C": "unlimited growth, with solid Rh2Si favoured", "125 to 650 °C": "unlimited growth"}, "°C": [100, 150, 200, 250, 300, 350, 400], "Rh in a cycle": [49, 63, 70, 170, 1100, 6600, 24000], "Rh from the precursor alone, with no sink for its carbon": [0.0093, 0.34, 6.9, 110, 1100, 6500, 24000], "Rh from the precursor alone, if its residues can form solids, and its carbon graphite, with no barrier": [0.0093, 0.34, 6.9, 110, 1100, 6500, 24000], "C left in broken ligands by its first dose": [0, 0, 0, 0, 0, 0, 0], "at_50_°C_where_the_cycles_give_no_growth": {"left_on_each_nm2": {"Si*": 24, "RhCl3*": 2.8, "Cl*": 0.14}, "most_limiting_step": "Cl* + Si* → SiCl*, in the dose and purge of [RhCl(CO)2]2. Its barrier on the bare face is 0.96 eV. Made ten times faster both ways, it raises the growth a few cycles later from 0.085 to 0.98, the most of 9 tried that pile up no residue. Over the last 20 of 200 more cycles the mean growth is 0.98 with that haste, and 0.085 without."}}, "rev-vdW-DF2, if every adsorbate crowds every other": {"50 to 650 °C": "no growth of Rh, with solid RhSi favoured"}, "rev-vdW-DF2, if a metal atom can join or leave the film with one halogen, as at a kink": {"50 °C": "self-limited growth, with solid RhSi favoured", "75 °C": "unlimited growth, with solid RhSi favoured", "100 to 650 °C": "unlimited growth"}}, "one_simulated_cycle": {"about": "The mean of the last 40 of the 100 cycles, which swing, of rev-vdW-DF2's simulation at 75 °C, on each nm². Only the largest amounts are given.", "doses": [{"dose": "[RhCl(CO)2]2", "gases_given_off_less_taken_up": {"CO(g)": 6.8, "[RhCl(CO)2]2(g)": -1.7, "HCl(g)": 1.6, "SiCl2(g)": 0.69}, "left_after_its_purge": {"Si*": 23, "RhCl3*": 2.2, "Cl*": 0.96, "CO*": 0.96, "SiCl*": 0.11}}, {"dose": "Si2H6", "gases_given_off_less_taken_up": {"Si2H6(g)": -0.4, "H2(g)": 0.29, "SiHCl3(g)": 0.11, "HCl(g)": 0.048}, "left_after_its_purge": {"Si*": 24, "RhCl3*": 1.9, "H*": 1.6, "Cl*": 1.5, "CO*": 0.96}}]}, "simulated_window_up_to_400_°C": {"rev-vdW-DF2": "none", "r²SCAN+rVV10": "none", "optB88-vdW": "none", "RPBE": "none", "agreement": "No functional has one.", "rev-vdW-DF2, if every adsorbate crowds every other": "none", "rev-vdW-DF2, if a metal atom can join or leave the film with one halogen, as at a kink": "none", "self-limited growth, without the window's other conditions": {"rev-vdW-DF2": "50 to 75 °C", "r²SCAN+rVV10": "100 to 125 °C", "optB88-vdW": "50 to 75 °C", "RPBE": "75 °C"}}}